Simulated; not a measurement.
{"material": "amorphous SiO₂/largely crystalline HfO₂ with an oxide layer of 50% Sc and 50% W", "family": "dipole layers between amorphous silica and largely crystalline hafnia", "design": {"dopant": "W", "codopant": "Sc", "share": 50}, "added_cations_1e14_per_cm2": {"Sc": 3.63, "W": 3.63}, "method": "Learned potentials made this structure. NEP89 quenched the two films, and PET-MAD relaxed them, and then, with every mass set to 25 u, melted the middle of the stack at 5000 K, held it at 3200 K for 4.5 ps, cooled it to 1400 K in 9 ps and then to 100 K, and relaxed it. r²SCAN at 500 eV (PAW, Γ point, dipole correction) then relaxed it for up to 12 steps, towards 0.12 eV/Å. Atoms tagged 0 stayed where the potentials put them, and those tagged 2 moved as one body. The undoped stacks' and crystalline oxides' values were calculated beforehand in the DFT code, with the same PAW files. A threshold shift is the vacuum step of a blank, which is the same stack with a layer of HfO₂, less this stack's.", "check_against_measurements": "This method missed its check: for six elements, differences between mean shifts were 0.32 V off, where 0.25 was allowed and predicting no change gives 0.44. That supports a large change's direction, and not its size. The other quantities are unchecked. Measured with Sc alone, in other stacks: −0.05 V for a whole film of its oxide, with fixed charge taken out (Adachi et al., ECS Transactions 11(4), 157, 2007). No measured shift was compared for W.", "limits": "There is no silicon channel, gate metal or fixed charge, and the layer was put at the interface by hand. The potentials have no explicit long-range electrostatics. PET-MAD's energies favour large dipoles more than r²SCAN's do, so it probably exaggerates differences between layers. The slab's free faces can set its gap. The melt's height is fixed by an assumed volume for each oxide, which the added thickness mostly repeats.", "note": "This is one small glass. Its step scatters from glass to glass by 0.6 to 1.2 V, depending on the layer, so only the mean of many is a prediction. A state's shares are as the DFT code divides it among the atoms, and another division would give other shares.", "zero_of_the_shifts": "The blank only adds HfO₂ to HfO₂, which should shift nothing, yet its vacuum step lies 0.26 ± 0.05 V from that of the stack with no layer, for an unknown cause. So the zero of these shifts is unsure by about that much, and those from the blank were mostly more negative than the measured ones. This layer's mean shift is negative from the blank and positive from the stack with no layer, so the calculation doesn't show which way it moves a threshold.", "threshold_shift_of_all_cells_V": {"mean": -0.121, "standard_error": 0.074, "cells": 128, "mean_from_the_stack_with_no_layer": 0.144}, "r2SCAN": {"vacuum_step_hafnia_less_silica_eV": -1.465, "slab_gap_eV": 3.008, "highest_filled_state_shares": {"Si": 0.03, "O": 0.95, "Hf": 0.0, "Sc": 0.01, "W": 0.01}, "lowest_empty_state_shares": {"Si": 0.0, "O": 0.35, "Hf": 0.05, "Sc": 0.01, "W": 0.6}, "threshold_shift_V": -0.061, "largest_force_left_eV_per_angstrom": 0.07, "dopants": {"Sc": {"effective_coordination_number": 4.61, "oxygen_bond_angstrom": 2.044, "share_of_its_oxygens_on_Si": 0.35, "share_of_its_oxygens_on_Hf": 0.35}, "W": {"effective_coordination_number": 4.85, "oxygen_bond_angstrom": 1.865, "share_of_its_oxygens_on_Si": 0.23, "share_of_its_oxygens_on_Hf": 0.41}}, "Si_O_Si_bridges": 43, "oxygens_on_one_Si": 10, "O_O_bonds": 0}, "structure_from_the_learned_potentials": {"cell_angstrom": [10.5, 10.5, 30.0], "elements": "Si Si O O Si O Si O Si Si O O O O O O Si O O Si O O Si O O O O O Si O O O O Si O O Si Si O O Si O Si Si O O Si Si O O O O O O Si O O O O O O O Si O O Si O Si Si O O Si O O O Hf Hf O Hf Hf O Hf Hf O O O O O O Hf O O O O O O O O O Hf Hf O O O Hf Hf O O O Hf O O O O Hf O Hf O O Hf Hf O Hf Hf Hf Hf O O O O O Hf O Hf O O O O O Hf O O O Hf Sc O O O W O Sc O O O O O W Sc O O O O O O W O O O W Sc", "tags": "10101111000111100010000110110000000110011110001110101001110001100001000111221222111212212211122122212112111212222121112212112121112222112121112211111111111111111111111111", "positions_angstrom": [[1.071, 3.798, 11.896], [3.743, 7.962, 6.283], [8.962, 4.771, 12.231], [6.683, 7.696, 8.178], [9.92, 5.979, 11.7], [1.255, 7.874, 9.585], [6.036, 8.418, 11.363], [2.72, 5.621, 9.35], [7.82, 4.75, 7.336], [2.595, 2.684, 7.612], [5.491, 1.182, 6.449], [4.596, 8.468, 16.823], [9.605, 7.267, 12.632], [1.165, 1.06, 13.585], [5.898, 9.766, 10.45], [7.615, 5.301, 8.854], [2.109, 6.927, 8.592], [10.08, 1.79, 8.449], [6.285, 7.003, 10.555], [6.416, 6.373, 9.062], [4.412, 10.348, 8.411], [3.906, 3.559, 7.932], [4.159, 0.345, 6.875], [7.386, 8.701, 12.283], [4.621, 8.136, 12.133], [9.396, 4.462, 7.172], [4.25, 1.374, 10.589], [2.143, 9.472, 12.258], [6.806, 7.455, 6.566], [1.114, 6.364, 7.46], [6.284, 1.548, 8.946], [2.072, 2.208, 9.048], [2.573, 7.153, 5.431], [4.028, 4.717, 9.052], [5.128, 5.672, 8.4], [0.236, 3.183, 10.645], [10.121, 7.866, 9.614], [6.64, 1.864, 7.38], [7.368, 5.939, 6.31], [2.555, 3.166, 11.881], [5.982, 9.024, 16.259], [0.951, 5.419, 11.814], [9.017, 8.719, 12.141], [9.496, 8.738, 6.638], [3.752, 9.564, 5.983], [1.523, 3.654, 6.939], [0.883, 0.037, 12.388], [0.617, 1.878, 9.739], [4.53, 4.024, 10.442], [0.493, 5.216, 5.243], [3.125, 8.266, 14.387], [6.892, 3.44, 7.103], [5.675, 10.459, 15.461], [9.544, 8.254, 8.199], [1.056, 6.641, 5.868], [9.685, 6.396, 10.158], [9.406, 8.926, 10.579], [0.723, 0.679, 10.843], [3.296, 7.754, 7.847], [2.926, 1.389, 6.722], [8.011, 1.134, 6.983], [6.867, 9.683, 17.479], [4.046, 2.779, 11.361], [10.473, 7.84, 5.686], [5.292, 7.533, 5.95], [9.605, 1.288, 6.955], [10.063, 10.273, 6.573], [5.238, 0.496, 9.64], [0.107, 3.94, 6.235], [7.954, 8.522, 6.096], [10.096, 2.412, 5.846], [3.522, 9.002, 13.02], [1.617, 2.584, 17.033], [0.524, 0.268, 19.099], [1.956, 4.083, 22.94], [8.675, 0.582, 24.322], [7.128, 2.437, 19.703], [4.674, 7.588, 22.747], [3.429, 0.584, 24.332], [6.09, 2.334, 23.221], [8.196, 7.313, 19.581], [9.141, 3.889, 17.521], [1.657, 2.116, 18.963], [9.926, 4.086, 22.736], [5.585, 1.052, 19.011], [9.925, 0.585, 22.74], [4.725, 2.337, 24.698], [5.816, 9.389, 20.998], [4.674, 0.588, 22.744], [0.842, 5.834, 23.222], [10.493, 4.983, 18.656], [2.96, 7.702, 19.093], [10.024, 2.591, 18.895], [9.923, 7.585, 22.737], [1.955, 7.586, 22.942], [0.539, 7.794, 19.064], [9.973, 2.337, 24.696], [7.533, 9.335, 24.746], [7.532, 5.83, 24.751], [7.161, 9.195, 19.483], [6.089, 9.334, 23.224], [0.387, 3.519, 13.373], [5.717, 2.364, 21.173], [2.282, 2.334, 24.757], [1.724, 5.997, 19.092], [9.655, 0.66, 20.612], [0.386, 5.817, 21.036], [2.283, 9.335, 24.756], [0.735, 9.284, 21.047], [3.427, 7.584, 24.333], [7.204, 0.584, 22.93], [4.675, 4.092, 22.746], [1.954, 0.584, 22.943], [2.936, 0.486, 18.947], [0.842, 2.334, 23.225], [7.697, 5.444, 17.341], [9.86, 7.71, 20.662], [5.631, 4.109, 19.19], [9.974, 9.33, 24.696], [8.678, 7.581, 24.323], [9.922, 3.92, 20.592], [7.531, 2.332, 24.745], [4.371, 0.694, 20.553], [4.386, 7.583, 20.615], [0.841, 9.333, 23.225], [6.796, 5.824, 19.214], [7.205, 4.084, 22.931], [5.801, 5.884, 21.097], [2.293, 5.975, 17.126], [4.368, 2.773, 17.124], [7.201, 7.582, 22.938], [3.427, 4.084, 24.332], [9.973, 5.832, 24.693], [8.678, 4.082, 24.321], [8.155, 4.37, 19.724], [8.581, 2.357, 21.142], [4.724, 5.835, 24.708], [0.691, 2.335, 21.037], [2.281, 5.835, 24.752], [4.269, 4.086, 20.631], [4.755, 5.327, 16.452], [7.543, 2.621, 17.645], [4.726, 9.337, 24.702], [6.087, 5.832, 23.229], [6.07, 1.388, 17.035], [2.677, 4.043, 15.189], [4.463, 10.358, 13.174], [3.216, 2.359, 20.562], [1.896, 9.361, 19.228], [3.201, 5.832, 20.669], [1.358, 2.448, 14.984], [3.28, 9.398, 20.704], [8.228, 2.295, 13.395], [9.936, 9.85, 12.834], [7.611, 4.793, 14.516], [5.719, 7.565, 19.102], [4.882, 1.363, 14.197], [2.904, 7.848, 16.309], [1.872, 9.218, 17.425], [9.732, 3.46, 15.597], [2.735, 4.107, 18.816], [3.358, 1.566, 14.959], [8.019, 0.593, 19.418], [4.896, 2.554, 12.744], [3.358, 4.203, 16.83], [6.025, 2.347, 15.179], [8.686, 9.346, 20.913], [6.736, 7.837, 15.478], [8.928, 3.766, 13.841], [6.573, 5.933, 15.772]]}, "structure_after_r2SCAN": {"cell_angstrom": [10.5, 10.5, 30.0], "elements": "Si Si O O Si O Si O Si Si O O O O O O Si O O Si O O Si O O O O O Si O O O O Si O O Si Si O O Si O Si Si O O Si Si O O O O O O Si O O O O O O O Si O O Si O Si Si O O Si O O O Hf Hf O Hf Hf O Hf Hf O O O O O O Hf O O O O O O O O O Hf Hf O O O Hf Hf O O O Hf O O O O Hf O Hf O O Hf Hf O Hf Hf Hf Hf O O O O O Hf O Hf O O O O O Hf O O O Hf Sc O O O W O Sc O O O O O W Sc O O O O O O W O O O W Sc", "tags": "10101111000111100010000110110000000110011110001110101001110001100001000111221222111212212211122122212112111212222121112212112121112222112121112211111111111111111111111111", "positions_angstrom": [[1.111, 3.86, 11.843], [3.743, 7.962, 6.283], [9.006, 4.809, 12.196], [6.683, 7.696, 8.178], [9.957, 6.026, 11.679], [1.268, 7.891, 9.579], [6.066, 8.448, 11.342], [2.717, 5.617, 9.346], [7.82, 4.75, 7.336], [2.595, 2.684, 7.612], [5.491, 1.182, 6.449], [4.737, 8.691, 16.734], [9.641, 7.308, 12.618], [1.191, 1.122, 13.605], [5.946, 9.788, 10.421], [7.615, 5.301, 8.854], [2.109, 6.927, 8.592], [10.08, 1.79, 8.449], [6.292, 7.019, 10.553], [6.416, 6.373, 9.062], [4.412, 10.348, 8.411], [3.906, 3.559, 7.932], [4.159, 0.345, 6.875], [7.419, 8.728, 12.257], [4.639, 8.223, 12.102], [9.396, 4.462, 7.172], [4.258, 1.383, 10.582], [2.161, 9.555, 12.228], [6.806, 7.455, 6.566], [1.114, 6.364, 7.46], [6.284, 1.548, 8.946], [2.072, 2.208, 9.048], [2.573, 7.153, 5.431], [4.028, 4.717, 9.052], [5.128, 5.672, 8.4], [0.26, 3.25, 10.602], [10.137, 7.897, 9.611], [6.64, 1.864, 7.38], [7.368, 5.939, 6.31], [2.579, 3.192, 11.838], [6.128, 9.226, 16.173], [0.993, 5.481, 11.771], [9.052, 8.765, 12.138], [9.496, 8.738, 6.638], [3.752, 9.564, 5.983], [1.523, 3.654, 6.939], [0.896, 0.108, 12.406], [0.614, 1.912, 9.736], [4.565, 4.043, 10.423], [0.493, 5.216, 5.243], [3.186, 8.393, 14.35], [6.892, 3.44, 7.103], [5.815, 10.642, 15.36], [9.544, 8.254, 8.199], [1.056, 6.641, 5.868], [9.683, 6.434, 10.146], [9.449, 8.968, 10.578], [0.699, 0.745, 10.866], [3.296, 7.754, 7.847], [2.926, 1.389, 6.722], [8.011, 1.134, 6.983], [7.014, 9.915, 17.376], [4.072, 2.802, 11.331], [10.473, 7.84, 5.686], [5.292, 7.533, 5.95], [9.605, 1.288, 6.955], [10.063, 10.273, 6.573], [5.24, 0.502, 9.634], [0.107, 3.94, 6.235], [7.954, 8.522, 6.096], [10.096, 2.412, 5.846], [3.555, 9.118, 12.974], [1.762, 2.88, 16.965], [0.654, 0.576, 18.99], [2.073, 4.408, 22.821], [8.793, 0.907, 24.203], [7.242, 2.738, 19.585], [4.792, 7.913, 22.627], [3.546, 0.91, 24.212], [6.207, 2.659, 23.102], [8.315, 7.597, 19.499], [9.235, 4.181, 17.419], [1.791, 2.419, 18.896], [10.044, 4.412, 22.616], [5.71, 1.326, 18.899], [10.043, 0.91, 22.62], [4.842, 2.663, 24.579], [5.936, 9.707, 20.891], [4.792, 0.913, 22.624], [0.96, 6.16, 23.102], [10.597, 5.282, 18.554], [3.09, 7.994, 18.949], [10.136, 2.892, 18.79], [10.041, 7.911, 22.617], [2.072, 7.912, 22.822], [0.663, 8.096, 18.943], [10.09, 2.662, 24.576], [7.65, 9.66, 24.626], [7.65, 6.155, 24.631], [7.289, 9.491, 19.386], [6.207, 9.66, 23.104], [0.45, 3.584, 13.326], [5.834, 2.674, 21.051], [2.4, 2.66, 24.638], [1.834, 6.283, 18.987], [9.771, 0.979, 20.487], [0.507, 6.136, 20.921], [2.401, 9.66, 24.637], [0.859, 9.594, 20.936], [3.545, 7.91, 24.214], [7.322, 0.909, 22.811], [4.792, 4.417, 22.627], [2.072, 0.91, 22.824], [3.07, 0.791, 18.833], [0.959, 2.659, 23.106], [7.787, 5.729, 17.226], [9.988, 8.02, 20.541], [5.74, 4.419, 19.072], [10.091, 9.656, 24.577], [8.796, 7.906, 24.203], [10.027, 4.239, 20.473], [7.649, 2.657, 24.625], [4.5, 0.991, 20.442], [4.508, 7.873, 20.495], [0.958, 9.659, 23.105], [6.914, 6.128, 19.083], [7.322, 4.41, 22.812], [5.916, 6.19, 20.977], [2.374, 6.206, 17.028], [4.482, 3.021, 17.037], [7.319, 7.908, 22.819], [3.545, 4.409, 24.213], [10.091, 6.157, 24.574], [8.795, 4.407, 24.201], [8.261, 4.661, 19.592], [8.697, 2.67, 21.023], [4.842, 6.16, 24.588], [0.81, 2.667, 20.921], [2.399, 6.16, 24.633], [4.39, 4.388, 20.513], [4.831, 5.576, 16.351], [7.653, 2.899, 17.528], [4.844, 9.662, 24.583], [6.205, 6.157, 23.11], [6.215, 1.618, 16.928], [2.79, 4.225, 15.076], [4.479, 10.48, 13.132], [3.34, 2.651, 20.476], [2.028, 9.668, 19.094], [3.318, 6.137, 20.56], [1.474, 2.595, 14.932], [3.398, 9.688, 20.574], [8.303, 2.35, 13.421], [9.959, 9.894, 12.848], [7.703, 4.89, 14.501], [5.842, 7.873, 18.996], [4.95, 1.486, 14.147], [3.022, 8.062, 16.267], [2.006, 9.535, 17.305], [9.863, 3.629, 15.55], [2.857, 4.389, 18.734], [3.431, 1.692, 14.928], [8.144, 0.899, 19.298], [4.96, 2.659, 12.687], [3.445, 4.422, 16.726], [6.079, 2.53, 15.084], [8.816, 9.658, 20.789], [6.875, 8.044, 15.382], [8.999, 3.84, 13.821], [6.644, 6.135, 15.645]]}, "run_times": ["melt and quench of 2 cells with the learned potential PET-MAD, 64 runs (170 atoms): 4,254 to 5,451 s each on 4 vCPUs (AMD EPYC).", "r²SCAN relaxation, 128 runs (170 atoms): 150 to 1,060 s each on 16 vCPUs (AMD EPYC, Intel Xeon).", "HSE06 single point, 4 runs (170 atoms): 448 to 1,343 s each on 16 vCPUs (AMD EPYC, Intel Xeon)."]}